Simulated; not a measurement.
{"formula": "Ag2FeGeSe4", "space_group": "Pmn2_1", "property": "surface energy and band edges", "of": {"face": "(0 1 0)", "termination": "Ag2Se2, with FeGeSe at 1.25 Å beneath it as cut"}, "method": {"name": "r²SCAN on a slab, with HSE06 for the band edges that are marked so", "program": "dft", "known_error": "Magnets with a gap are untested, and on ten faces of other crystals ionisation energies were on average 0.8 eV too low in r²SCAN and 0.4 eV off in HSE06, and up to 1.7 and 1.1 too low."}, "notes": ["The slab was started in the crystal's magnetic order, and no other was tried at the face.", "The moments are sizes, for each element's outermost atoms, however deep those lie. Each is within a sphere whose radius is about 0.4 of its atom's shortest bond, so a change in that bond at the face changes the value by that alone.", "The cut breaks 7.4 Ag–Se (2.67 Å) bonds per nm², for the two new faces together.", "The slab's atoms weren't shaken in DFT, so any distortion that orders the orbitals at the face may have been missed. In our tests with a U on six faces whose ions have a choice of orbitals, shaking lowered two surface energies, by 12 and 23%.", "The slab is bare and stoichiometric. A learned potential (PET-OMat) chose its cut and starting positions, from which r²SCAN relaxed it, with its middle held. A reconstruction may have been missed.", "The remaining notes are on the crystal's structure and ground state.", "r²SCAN can choose the wrong magnetic order, or give one to a crystal that really has none."], "caution": "The crystal's structure or ground state is in some doubt; see the notes after the results.", "structure": {"cell": {"a": 7.962, "b": 7.293, "c": 6.824}, "sites": [["Ag", "4b", 0.2431, 0.1775, 0], ["Fe", "2a", 0, 0.3468, 0.4731], ["Ge", "2a", 0, 0.6626, 0.9816], ["Se", "2a", 0, 0.3674, 0.8316], ["Se", "2a", 0, 0.6487, 0.3323], ["Se", "4b", 0.2526, 0.1713, 0.3828]], "relaxed_in": "r²SCAN", "starting_structure": "a calculated one from the Materials Cloud three-dimensional crystals database, as copied in the data set Massive Atomic Diversity", "slab": {"atoms": 96, "thickness_A": 21.9, "surface_cell": {"a": 6.82, "b": 15.92, "gamma": 90.0}}}, "values": {"surface_energy_J_per_m2": 0.18, "ionisation_energy_eV": 5.13, "electron_affinity_eV": 4.56, "ionisation_energy_hse06_eV": 5.7, "electron_affinity_hse06_eV": 4.39, "gap_at_face_eV": 0.56, "tensile_surface_stress_averaged_over_directions_N_per_m": 0.3, "outer_atoms_move_out_from_slab_middle_A": {"Se": 0.15, "Ag": -0.64}, "moment_within_spheres_of_topmost_atoms_μB": {"Fe": 3.32}, "their_moment_within_spheres_in_the_crystal_μB": {"Fe": 3.3}}, "ground_state": {"method": "r²SCAN", "program": "dft", "energy_above_hull_meV_per_atom": 19, "magnetic_order": "antiferromagnetic"}, "notes_on_the_results": {"notes": ["The remaining notes are on the crystal's structure and ground state.", "Without a U, the gap in r²SCAN of a compound with moments on an open d shell can be several times too narrow."]}, "run_times": {"this_property": ["The learned potential PET-OMat, first guess at the structure, which DFT may not use (32 atoms): 8 s on 4 vCPUs (Intel Xeon).", "The learned potential PET-OMat, screening and relaxations of candidate slabs, 3 runs (at most 96 atoms): from 52 s (1 face) to 6.2 min (9 faces) on 16 vCPUs, summing to 8.5 min.", "r²SCAN relaxation in a fixed cell, 10 runs (spin-polarised, cell with vacuum): from 1.9 min (64 atoms, 8 k-points, 5 steps) to 16 min (96 atoms, 18 k-points, 7 steps) on 16 vCPUs (AMD EPYC), summing to 65 min.", "r²SCAN single point, 16 runs (spin-polarised): from 40 s (32 atoms, 6 k-points, cell with vacuum) to 18 min (96 atoms, 32 k-points, cell with vacuum) on 16 vCPUs (AMD EPYC), summing to 68 min.", "r²SCAN single point with band energies, 4 runs (spin-polarised): from 14 s (32 atoms, 12 k-points, bands at 1 k-point) to 7.7 min (96 atoms, 10 k-points, bands at 14 k-points, cell with vacuum) on 16 vCPUs (AMD EPYC), summing to 14 min.", "HSE06 single point with band energies (32 atoms, 8 k-points, bands at 2 k-points, spin-polarised): 3.3 min on 32 vCPUs (AMD EPYC).", "HSE06 single point, 2 runs (64 atoms, 6 k-points, spin-polarised, cell with vacuum): 17 min each on 32 vCPUs (Intel Xeon).", "HSE06 single point, 2 runs (32 atoms, 6 k-points, spin-polarised, cell with vacuum): 5.7 to 7.3 min each on 16 vCPUs (AMD EPYC).", "Together these used 65 vCPU-hours.", "These runs were for 4 cuts of its faces together."]}}